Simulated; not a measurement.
{"formula": "WNi4Cu", "space_group": "C2/m", "property": "Bader charges", "method": {"name": "r²SCAN, with Bader's analysis of the density", "program": "our DFT code", "known_error": "In our tests on over 100 crystals, our DFT code's and VASP's mean charges of an element differed by 0.01 e in the median, and by about 0.3 e at most, in perchlorates, where our DFT code's match a calculation with all the electrons."}, "notes": ["Sites are numbered by element in the order of the structure's list, and are given only where an element's atoms differ by 0.05 e or more.", "A Bader charge is not an oxidation state: in a salt it's usually smaller, and in an alloy it also counts how the atoms share the space.", "Our own script averages the atoms' charges, and gives any maximum of the density on a bond between two like atoms of a non-metal or metalloid to those atoms.", "Electrons between the atoms, as in an electride, count as an atom's unless the density has a maximum there.", "The values leave out spin–orbit coupling."], "caution": "The crystal's structure or ground state is in some doubt; see the notes after the results.", "structure": {"cell": {"a": 4.361, "b": 7.57, "c": 4.362, "beta": 107.89}, "sites": [["W", "2a", 0, 0, 0], ["Ni", "4g", 0, 0.3341, 0], ["Ni", "4h", 0, 0.1668, 0.5], ["Cu", "2d", 0, 0.5, 0.5]], "relaxed_in": "r²SCAN", "starting_structure": "a calculated one from the Alexandria database"}, "values": {"mean_charges_e": {"W": 0.75, "Ni": -0.18, "Cu": -0.03}, "charges_of_unlike_sites_e": {"Ni1": -0.25, "Ni2": -0.12}, "mean_basin_volumes_Å3": {"W": 13.7, "Ni": 11.0, "Cu": 10.7}}, "ground_state": {"method": "r²SCAN", "program": "our DFT code", "energy_above_hull_meV_per_atom": 91, "magnetic_order": "ferromagnetic", "kind_of_order_is_decided_in_this_method": false}, "notes_on_the_results": {"notes": ["The remaining notes are on the crystal's structure and ground state.", "The magnetic order is undecided, since the lowest states are too close to rank with confidence. DFT often gives a metal weak moments that the real one lacks, so this one's may not be real."]}, "run_times": {"this_property": ["Our DFT code, r²SCAN single point with Bader charges (6 atoms, 1,440 k-points, spin-polarised): 80 s on 16 vCPUs (Intel Xeon)."]}}